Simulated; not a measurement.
{"formula": "HfMn2SiC", "space_group": "Cmcm", "property": "plasma frequency and Fermi velocity", "method": {"name": "r²SCAN", "program": "The DFT code and BoltzTraP2 26.3.1", "known_error": "In our tests on 28 metals, its plasma frequencies missed the measured ones by 13% in the median and were mostly too high, most of all in the magnets Fe and FeSn, at 1.7 and 2.6 times the measured."}, "notes": ["BoltzTraP2 interpolated the bands from 384 irreducible k-points. The sums over the Fermi surface are at 300 K, without spin–orbit coupling. The plasma frequency is Drude's, unscreened. All electrons are taken to have one mean free path λ, which isn't calculated. Correlations that make electrons heavier are left out.", "These are the figures of the magnetic order that is given, and can change much with that order.", "The remaining notes are on the crystal's structure and ground state.", "r²SCAN can give a metal moments that are too large, or that the real one lacks, and can choose the wrong order."], "structure": {"cell": {"a": 3.399, "b": 10.715, "c": 6.917}, "sites": [["Hf", "4c", 0, 0.4654, 0.25], ["Mn", "8f", 0, 0.1664, 0.0552], ["Si", "4c", 0, 0.7414, 0.25], ["C", "4a", 0, 0, 0]], "relaxed_in": "r²SCAN", "starting_structure": "a calculated one from the Alexandria database"}, "values": {"plasma_frequency_eV": 2.42, "rms_fermi_velocity_1e5_m_per_s": 2.34, "resistivity_times_mean_free_path_1e-16_ohm_m2": 21.9, "lowest_plasma_frequency_eV": 1.95, "highest_plasma_frequency_eV": 2.78, "resistivity_times_mean_free_path_along_best_axis_1e-16_ohm_m2": 18.5, "resistivity_times_mean_free_path_along_worst_axis_1e-16_ohm_m2": 29.4}, "ground_state": {"method": "r²SCAN", "program": "dft", "energy_above_hull_meV_per_atom": 200, "magnetic_order": "antiferromagnetic"}, "notes_on_the_results": {"notes": ["The plasma frequency is 2.78 eV along c, 2.44 along a and 1.95 along b, with a root mean square of 2.42. On their own k-mesh, these sums have 0.51 states per eV and atom at the Fermi level.", "The resistivity times λ is 18.5 × 10⁻¹⁶ Ω m² along c, 20.6 along a and 29.4 along b, with a harmonic mean of 21.9."]}, "run_times": {"this_property": ["r²SCAN single point with band energies, 5 runs (20 atoms, 384 k-points, spin-polarised): from 50 s (bands at 66 k-points) to 2.0 min (bands at 384 k-points) on 16 vCPUs, summing to 6.8 min.", "BoltzTraP2, band interpolation and Boltzmann transport, 3 runs (20 atoms, 18 bands): from 5 s (66 irreducible k-points) to 6 s (384 irreducible k-points) on 4 vCPUs (AMD EPYC), summing to 17 s.", "Together these used 1.8 vCPU-hours."]}}